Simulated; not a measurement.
{"formula": "Y5Cu2Ga", "space_group": "I4/mcm", "property": "orbital make-up of the electronic states", "method": {"name": "r²SCAN, with Löwdin's projections of the states", "program": "our DFT code", "known_error": "In our tests on 61 crystals, our DFT code and VASP agreed within 0.05 eV on a centre and 1 point on a share nine times in ten, but another choice of orbitals often changes a share by 10 to 60% of itself, and typically moves a centre by 0.1 eV, or by 0.3 for an early metal's d and 0.7 for a metal's p."}, "notes": ["Our DFT code projects the states on free atoms' orbitals, made orthogonal by Löwdin's method, and our own script averages over energy, so counts and shares are approximate.", "A shell's centre is the mean energy of the middle 80% of its filled states, over all its element's atoms, and its marks are the means around their 10% and 90% points. Its count includes its share of the bonds, so a formally empty shell has one too.", "Energies are from the Fermi level, and states are counted down to −12 eV, or −17 for Y 4d, Ga 4s and Ga 4p. A shell may have gaps between its marks, so its centre is a mean and needn't be a level. Weight in a distant band can pull a mark far out, and the centre too.", "Densities of states are of both spins, and are converged to about 5%, except beside narrow peaks and in dips. Those at the Fermi level are averaged over about 0.1 eV, so beside a steep edge they take in its tail.", "The rest of the states lies in shells that aren't named, such as most elements' outer s, or in no orbital, as between the atoms. Most metals' empty p shells aren't projected on, so their neighbours' counts and shares take in part of that weight.", "The d shell of Y is wide enough to take in part of the neighbours' states, so its weight in the filled states and at the Fermi level can be too high."], "caution": "The crystal's structure or ground state is in some doubt; see the notes after the results.", "structure": {"cell": {"a": 7.735, "c": 13.08}, "sites": [["Y", "4c", 0, 0, 0], ["Y", "16l", 0.1614, 0.6614, 0.1444], ["Cu", "8h", 0.3758, 0.8758, 0], ["Ga", "4a", 0, 0, 0.25]], "relaxed_in": "r²SCAN", "starting_structure": "a calculated one from the Alexandria database"}, "values": {"filled_shells": {"Y 4d": {"electrons_per_atom": 2.1, "centre_eV": -1.46, "lower_mark_eV": -4.0, "upper_mark_eV": -0.2}, "Cu 3d": {"electrons_per_atom": 9.7, "centre_eV": -3.36, "lower_mark_eV": -3.7, "upper_mark_eV": -2.9}, "Ga 4s": {"electrons_per_atom": 1.2, "centre_eV": -6.09, "lower_mark_eV": -6.6, "upper_mark_eV": -4.0}, "Ga 4p": {"electrons_per_atom": 2.7, "centre_eV": -1.48, "lower_mark_eV": -3.1, "upper_mark_eV": -0.3}}, "states_at_the_fermi_level_per_eV_per_atom": 1.17, "mean_states_per_eV_per_atom_in_ranges_from_the_fermi_level": {"−1.5 to 0 eV": 0.8, "−0.3 to 0 eV": 1.1, "0 to 0.3 eV": 1.02, "0 to 1.5 eV": 1.1}, "shares_at_the_fermi_level_percent": {"Y 4d": 72, "Ga 4p": 8, "Cu 3d": 2, "Ga 4s": 1, "the rest": 17}, "states_at_the_fermi_level_per_eV_per_atom_of_its_element": {"Y 4d": 1.35, "Cu 3d": 0.11, "Ga 4s": 0.047, "Ga 4p": 0.71}}, "ground_state": {"method": "r²SCAN", "program": "our DFT code", "energy_above_hull_meV_per_atom": 40, "magnetic_order": "ferromagnetic", "kind_of_order_is_decided_in_this_method": false}, "notes_on_the_results": {"notes": ["Within 1.5 eV of the Fermi level the density of states, per eV and atom and averaged over about 0.1 eV, is highest (1.70) at +0.85 eV. It stays above half of that from +0.53 to +1.23 eV. Within 1.5 eV of the Fermi level it is lowest (0.54) at −0.85 eV.", "The remaining notes are on the crystal's structure and ground state.", "The magnetic order is undecided, since the lowest states are too close to rank with confidence. DFT often gives a metal weak moments that the real one lacks, so this one's may not be real."]}, "run_times": {"this_property": ["Our DFT code, r²SCAN single point with density of states, 2 runs (16 atoms, 10×10×10 k-mesh for the density of states, spin-polarised): 90 s (6×6×6 k-mesh) and 1.7 min (8×8×8 k-mesh) on 16 vCPUs (AMD EPYC)."]}}